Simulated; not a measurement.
{"formula": "Ba2CuPtO6", "space_group": "P-3m1", "property": "Bader charges", "method": {"name": "r²SCAN+U (U = 3 eV on Cu), with Bader's analysis of the density", "program": "our DFT code", "known_error": "In our tests on over 100 crystals, our DFT code's and VASP's mean charges of an element differed by 0.01 e in the median, and by about 0.3 e at most, in perchlorates, where our DFT code's match a calculation with all the electrons."}, "notes": ["A Bader charge is not an oxidation state: in a salt it's usually smaller, and in an alloy it also counts how the atoms share the space.", "Our own script averages the atoms' charges, and gives any maximum of the density on a bond between two like atoms of a non-metal or metalloid to those atoms.", "Electrons between the atoms, as in an electride, count as an atom's unless the density has a maximum there.", "The values leave out spin–orbit coupling.", "The remaining notes are on the crystal's structure and ground state.", "r²SCAN+U can choose the wrong magnetic order, or give one to a crystal that really has none."], "caution": "The crystal's structure or ground state is in some doubt; see the notes after the results.", "structure": {"cell": {"a": 5.705, "c": 5.098}, "sites": [["Ba", "2d", "1/3", "2/3", 0.2388], ["Cu", "1a", 0, 0, 0], ["Pt", "1b", 0, 0, 0.5], ["O", "6i", 0.1548, 0.8452, 0.7492]], "relaxed_in": "r²SCAN+U (U = 3 eV on Cu)", "starting_structure": "a calculated one from the Alexandria database"}, "values": {"mean_charges_e": {"Ba": 1.65, "Cu": 1.3, "Pt": 1.64, "O": -1.04}, "mean_basin_volumes_Å3": {"Ba": 23.3, "Cu": 7.6, "Pt": 11.5, "O": 13.0}}, "ground_state": {"method": "r²SCAN+U", "program": "our DFT code", "energy_above_hull_meV_per_atom": 63, "magnetic_order": "ferromagnetic", "kind_of_order_is_decided_in_this_method": false}, "notes_on_the_results": {"notes": ["The remaining notes are on the crystal's structure and ground state.", "The magnetic order is undecided, since the lowest states are too close to rank with confidence.", "The crystal comes out as a metal with its U, which suits insulators: a U favours moments, and an order of charges or orbitals that would open a gap can be missed.", "Spin–orbit coupling takes the ground state's density of states at the Fermi level from 0.44 to 0.17 per eV per atom."]}, "run_times": {"this_property": ["Our DFT code, r²SCAN+U single point with Bader charges (10 atoms, 10×10×10 k-mesh, spin-polarised): 35 s on 16 vCPUs (AMD EPYC)."]}}